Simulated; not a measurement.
{"formula": "Ca2RhIr4B4", "space_group": "Fmmm", "property": "Mössbauer parameters", "of": {"nucleus": "193Ir"}, "method": {"name": "r²SCAN", "program": "dft", "known_error": "These runs use's own PAW data, which differ from the ground state's."}, "notes": ["Spin–orbit coupling is left out, which can move the gradients at and beside Ir. In our tests it moved some heavy elements' by next to nothing, and Bi's in Bi₂Se₃ by over half."], "values": {"sites": {"Ir1": {"isomer_shift_mm_per_s": -0.29, "quadrupole_splitting_mm_per_s": 2.83, "Vzz_1e21_V_per_m2": 18.3, "asymmetry": 0.12, "Vzz_axis": "at 81° to its shortest bond (to B)"}, "Ir2": {"isomer_shift_mm_per_s": 0.88, "quadrupole_splitting_mm_per_s": 4.48, "Vzz_1e21_V_per_m2": 28.9, "asymmetry": 0.17, "Vzz_axis": "along b"}}, "mean_isomer_shift_mm_per_s": 0.29}, "structure": {"cell": {"a": 5.51, "b": 9.783, "c": 11.275}, "sites": [["Ca", "8i", 0, 0, 0.3594], ["Rh", "4a", 0, 0, 0], ["Ir", "8e", 0.25, 0.25, 0], ["Ir", "8f", 0.25, 0.25, 0.25], ["B", "16m", 0, 0.1606, 0.1311]], "relaxed_in": "r²SCAN", "starting_structure": "a calculated one from the Open Quantum Materials Database"}, "ground_state": {"method": "r²SCAN", "program": "dft", "energy_above_hull_meV_per_atom": 31, "magnetic_order": "none"}, "notes_on_the_results": {"notes": ["The parameters are for atoms at rest. Velocities are for the γ ray of 73 keV. The splitting has the sign of eQVzz, for the ground level's tabulated quadrupole moment Q of +751 mb (Stone, IAEA, INDC(NDS)-0833, 2021). A site's number counts its element's sites in the structure's order.", "By Löwdin's projections in the DFT code, Ir1's d orbitals hold 7.91 electrons, and dxy + dx²−y² − (dxz + dyz)/2 − dz² is −0.39, with z along the axis of Vzz; Ir2's d orbitals hold 7.85 electrons, and dxy + dx²−y² − (dxz + dyz)/2 − dz² is −0.38, with z along the axis of Vzz. These counts move charge from anions to cations, so they compare only between sites with like neighbours, and to about 0.03 electron. A positive imbalance makes Vzz more positive, but uneven p orbitals, which aren't counted, often outweigh it.", "The isomer shift is against Ir metal, from the density at the nucleus by a straight line that is fitted to the measured shifts of 7 sites. So few sites make the known error itself unsure, and five of them are complex ions, which we calculated in salts of our own choice."]}, "run_times": {"this_property": ["r²SCAN single point with electric field gradients (11 atoms, 1,372 k-points): 2.1 min on 4 vCPUs (Intel Xeon).", "r²SCAN single point with electric field gradients on a coarser k-mesh as a check (11 atoms, 675 k-points): 64 s on 4 vCPUs (Intel Xeon).", "r²SCAN single point (11 atoms, 675 k-points): 9 s on 16 vCPUs (AMD EPYC).", "Together these used 15 vCPU-minutes."]}}